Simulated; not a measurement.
{"material": "amorphous Al₇₈Si₂₂ oxynitride with 50% N", "nominal_atomic_percent": {"Al": 34.09, "N": 28.15, "O": 28.15, "Si": 9.62}, "how_its_cells_were_made": "The learned potential PET-MAD-S 1.6 cooled 6 melts of about 102 atoms (starting temperature 3800 to 4300 K) at 83 to 94 K/ps, with its pressure corrected to DFT's, to 45% of their starting temperature, and then to 300 K in a few ps. VASP, in r²SCAN+rVV10 without spin, then relaxed each glass's atoms and volume at 0 K. Springs kept the hot anions from pairing. So fast a quench leaves more disorder than a real glass has, and the composition may really crystallise or unmix.", "cell": "Number 4 of 6. One cell's values scatter about the glass's.", "atoms_in_the_cell": {"Al": 33, "N": 27, "O": 27, "Si": 9}, "structure": {"method": "A learned potential's quench, last relaxed in r²SCAN+rVV10 by our DFT code.", "cubic_cell_side_angstrom": 10.129, "positions_angstrom": {"Al": [[3.35, 7.56, 6.72], [4.44, 0.27, 9.79], [7.12, 4.85, 4.63], [5.48, 2.52, 1.84], [6.17, 7.73, 4.16], [8.42, 6.1, 9.68], [1.49, 1.32, 8.73], [4.98, 5.44, 1.32], [9.02, 2.87, 9.35], [5.37, 8.35, 1.73], [2.5, 4.83, 6.88], [8.88, 7.47, 5.65], [9.43, 4.78, 6.96], [6.67, 1.07, 8.17], [6.31, 6.58, 6.68], [1.05, 6.0, 4.63], [2.33, 9.73, 1.48], [9.71, 3.67, 3.28], [7.81, 3.72, 1.56], [0.89, 2.61, 5.63], [5.6, 1.68, 4.67], [3.39, 6.16, 9.52], [9.97, 9.6, 0.91], [8.13, 2.38, 5.99], [4.11, 2.88, 9.21], [10.12, 8.82, 3.49], [4.89, 3.46, 6.7], [3.19, 0.79, 6.78], [7.4, 9.89, 10.13], [7.5, 0.45, 2.72], [2.33, 4.7, 2.09], [0.53, 9.64, 6.07], [3.05, 8.77, 4.31]], "N": [[5.76, 2.66, 8.26], [8.19, 4.81, 3.12], [0.2, 7.94, 6.79], [7.59, 0.81, 6.7], [1.17, 0.66, 0.48], [9.34, 6.45, 1.13], [9.42, 2.65, 4.78], [2.82, 6.86, 4.96], [9.61, 7.07, 3.96], [7.12, 8.11, 5.78], [6.99, 7.35, 2.57], [9.57, 2.97, 1.56], [3.32, 1.05, 8.6], [4.87, 7.3, 7.61], [5.95, 9.57, 9.01], [8.41, 3.38, 7.54], [4.98, 7.05, 0.29], [6.6, 0.23, 4.26], [3.87, 5.36, 2.79], [2.36, 6.41, 7.93], [1.06, 8.42, 1.9], [2.27, 2.85, 1.81], [1.25, 1.06, 6.82], [7.78, 4.33, 9.82], [0.89, 4.61, 6.07], [0.72, 2.86, 9.32], [5.71, 6.06, 4.88]], "O": [[8.2, 5.71, 5.97], [4.62, 8.39, 3.43], [7.13, 2.1, 2.23], [6.47, 9.79, 1.48], [3.8, 4.53, 5.6], [0.93, 7.81, 9.54], [4.04, 4.57, 10.07], [7.88, 1.39, 9.54], [6.07, 4.9, 7.36], [9.13, 9.51, 5.08], [2.22, 2.38, 4.54], [4.72, 1.84, 0.48], [7.2, 7.02, 8.73], [3.4, 9.27, 6.07], [1.34, 9.24, 4.53], [9.14, 9.97, 2.47], [4.48, 1.75, 6.0], [2.85, 0.34, 3.0], [6.53, 3.19, 5.24], [2.0, 5.95, 0.76], [8.8, 8.98, 9.99], [6.04, 4.14, 1.65], [9.72, 5.89, 8.38], [4.54, 2.23, 3.31], [1.01, 4.85, 3.27], [3.88, 9.29, 0.87], [3.37, 3.62, 7.76]], "Si": [[0.88, 2.4, 0.86], [2.87, 1.97, 3.16], [7.51, 9.76, 5.55], [0.75, 7.07, 8.1], [6.94, 3.9, 8.35], [4.08, 5.7, 4.42], [8.48, 6.49, 2.65], [5.74, 7.78, 8.96], [0.77, 7.07, 0.9]]}}, "density": {"method": "The volume that VASP's r²SCAN+rVV10 gave after the learned potential's quench.", "known_error": "It was 4% from the measured density (root mean square) in 45 oxide glasses and dense films.", "g_per_cm3": 3.12}, "thermal_conductivity": {"method": "Calculated by the harmonic theory of Allen and Feldman, in r²SCAN+rVV10 without spin, by our plane-wave PAW DFT code. That relaxed the cell's atoms again at its volume, to 0.003 eV/Å, and found its force constants by perturbation theory, at 500 eV and Γ. They were interpolated to 4×4×4 wavevectors, with the long-ranged forces of the Born charges. A mode's diffusivity sums its couplings to the others by the heat flux, and we gave that sum's delta function a Gaussian's standard deviation of 1.7 meV, which is four spacings of the lower half of the modes. The modes have Bose–Einstein statistics, and the structure is frozen at every temperature. Anharmonicity, the long free paths of sound waves, any electrons' heat and a film's interfaces are left out.", "known_error": "It usually reads low, and it failed its check on films. For about 55 bulk oxide glasses at room temperature, it gave a median 0.8 of the measured value, and 0.65 to 1.1 for eight in ten. About a quarter of those were measured as diffusivities, which we multiplied by our own heat capacities. For 19 oxide and nitride films the median was 0.8 too, but that range was 0.5 to 1.6, and it predicted the changes between one laboratory's films no better than assuming none. In–Zn and In–Ga–Zn oxides read 0.45 to 0.75, and no oxide of Hf or Zr could be checked. Other temperatures are nearly unchecked, and the cold values can be much lower still, as Si₃N₄'s was at 100 K.", "cautions": ["Some of these results are doubtful; see the notes after them."], "at_300_k_w_per_m_k": 1.51, "along_x_y_and_z_at_300_k_w_per_m_k": [1.6, 1.41, 1.53], "by_temperature_w_per_m_k": {"100 K": 0.552, "150 K": 0.903, "200 K": 1.17, "250 K": 1.37, "300 K": 1.51, "400 K": 1.7, "500 K": 1.8, "600 K": 1.87}, "notes_on_the_results": {"cautions": ["In this cell, halving or doubling the Gaussian changes the value at 100 K by 14%."]}}, "dielectric_response": {"method": "Perturbation theory in r²SCAN+rVV10 by our DFT code, on a shifted 2×2×2 mesh, with the ions' part from the harmonic modes at Γ. One soft mode can dominate that part in a cell.", "known_error": "These weren't themselves checked against measurements. In 356 oxide cells both constants were a median 2% above those of a method in VASP, whose static constant erred by about 25% against measured oxides. That one was 1.6 to 1.8 times too high for five of nine films with much La or Zr, and only 0.4 to 0.6 of the four highest measured constants, those of Nb₂O₅, SrTa₂O₆, LaLuO₃ and a bismuth borate.", "electronic_dielectric_constant": 3.54, "static_dielectric_constant": 9.25, "mean_born_charges_e": {"Al": 2.75, "N": -2.35, "O": -2.03, "Si": 3.07}}, "run_times": ["r²SCAN+rVV10 relaxation, perturbation theory with a field and Allen–Feldman sums in our DFT code (96 atoms): 311 s on 16 vCPUs (AMD EPYC)."]}